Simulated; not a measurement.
{"formula": "Nb3VS6", "space_group": "P6_322", "property": "Bader charges", "method": {"name": "r²SCAN, with Bader's analysis of the density", "program": "our DFT code", "known_error": "In our tests on over 100 crystals, our DFT code's and VASP's mean charges of an element differed by 0.01 e in the median, and by about 0.3 e at most, in perchlorates, where our DFT code's match a calculation with all the electrons."}, "notes": ["A Bader charge is not an oxidation state: in a salt it's usually smaller, and in an alloy it also counts how the atoms share the space.", "Our own script averages the atoms' charges, and gives any maximum of the density on a bond between two like atoms of a non-metal or metalloid to those atoms.", "Electrons between the atoms, as in an electride, count as an atom's unless the density has a maximum there.", "The remaining notes are on the crystal's structure and ground state.", "r²SCAN can give a metal moments that are too large, or that the real one lacks, and can choose the wrong order."], "caution": "The crystal's structure or ground state is in some doubt; see the notes after the results.", "values": {"mean_charges_e": {"Nb": 1.54, "V": 1.45, "S": -1.01}, "mean_basin_volumes_Å3": {"Nb": 13.2, "V": 9.9, "S": 21.4}}, "structure": {"cell": {"a": 5.8, "c": 12.218}, "sites": [["Nb", "2a", 0, 0, 0], ["Nb", "4f", "1/3", "2/3", 0.5024], ["V", "2c", "1/3", "2/3", 0.25], ["S", "12i", 0.0032, 0.3346, 0.372]], "relaxed_in": "r²SCAN", "starting_structure": "a calculated one from the Materials Project"}, "ground_state": {"method": "r²SCAN", "program": "our DFT code", "energy_above_hull_meV_per_atom": 0, "magnetic_order": "antiferromagnetic", "kind_of_order_is_decided_in_this_method": false}, "notes_on_the_results": {"notes": ["The remaining notes are on the crystal's structure and ground state.", "The magnetic order is undecided, since the lowest states are too close to rank with confidence.", "The ground state's bands, in r²SCAN, touch or overlap only slightly, and that functional can close a real gap."]}, "run_times": {"this_property": ["Our DFT code, r²SCAN single point with Bader charges (20 atoms, 324 k-points, spin-polarised): 61 s on 16 vCPUs (AMD EPYC)."]}}